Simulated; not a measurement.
{"formula": "BeCdGe2P4", "space_group": "I-4", "property": "surface energy and band edges", "of": {"face": "(0 0 1)", "terminations": ["half a plane of CdGe, with 2 P at 1.45 Å beneath it as cut", "half a plane of CdGe, with 2 P at 1.45 Å beneath it as cut"]}, "method": {"name": "r²SCAN on a slab, with HSE06 for the band edges that are marked so", "program": "dft", "known_error": "In our tests on ten faces, ionisation energies were on average 0.4 eV off in HSE06 and 0.8 in r²SCAN, and up to 1.1 and 1.7 too low (MgO), and seven faces' affinities 0.3 and 0.4 eV off on average, and up to 0.9 and 1.2; the surface energy is untested."}, "notes": ["The band edges are the crystal's own, and leave out the face's states in the gap, which either side may hold.", "The cut leaves half of one plane on each side, and a face that ends in a whole plane can have very different values.", "The cut breaks 6.7 Cd–P (2.50 Å) and 6.7 Ge–P (2.32 Å) bonds per nm², for the two new faces together.", "The slab's two sides end in the same planes, but their atoms may lie differently, so its energy and stress are their means, and any pair of numbers has one for each.", "The slab is bare and stoichiometric. A learned potential (PET-OMat) chose its cut and starting positions, from which r²SCAN relaxed it, with its middle held. A reconstruction may have been missed.", "The remaining notes are on the crystal's structure and ground state.", "The gap in r²SCAN is typically 20 to 30% too narrow, by our tests."], "caution": "Some of these results are doubtful; see the notes after them.", "values": {"mean_surface_energy_J_per_m2": 1.02, "ionisation_energy_eV": [4.57, 4.53], "electron_affinity_eV": [3.32, 3.28], "ionisation_energy_hse06_eV": [4.72, 4.67], "electron_affinity_hse06_eV": [3.0, 2.95], "empty_surface_states_below_conduction_bottom_eV": 0.66, "mean_tensile_surface_stress_averaged_over_directions_N_per_m": 1.9, "outer_atoms_move_out_from_slab_middle_A": [{"Ge": -0.54, "Cd": -0.44}, {"Cd": -0.4, "Ge": -0.51}]}, "structure": {"cell": {"a": 5.444, "c": 10.735}, "sites": [["Be", "2a", 0, 0, 0], ["Cd", "2c", 0, 0.5, 0.25], ["Ge", "2b", 0, 0, 0.5], ["Ge", "2d", 0, 0.5, 0.75], ["P", "8g", 0.2247, 0.2538, 0.8854]], "relaxed_in": "r²SCAN", "starting_structure": "a calculated one from the Open Quantum Materials Database", "slab": {"atoms": 64, "thickness_A": 21.5, "surface_cell": {"a": 5.44, "b": 10.89, "gamma": 90.0}}}, "ground_state": {"method": "r²SCAN", "program": "dft", "energy_above_hull_meV_per_atom": 44, "magnetic_order": "none"}, "notes_on_the_results": {"notes": ["Relaxing forms new P–P bonds of 2.26 Å.", "Another cut of this face gives 0.94 J/m², as the mean of its two sides.", "Another cut of this face, which the learned potential puts about as low or lower, wasn't calculated to the end or failed a check."]}, "run_times": {"this_property": ["The learned potential PET-OMat, first guess at the structure, which DFT may not use (8 atoms): 13 s on 4 vCPUs (AMD EPYC).", "The learned potential PET-OMat, screening and relaxations of candidate slabs, 3 runs (at most 128 atoms): from 89 s (1 face) to 6.0 min (14 faces) on 16 vCPUs (AMD EPYC), summing to 9.8 min.", "r²SCAN relaxation in a fixed cell (32 atoms, 6 k-points, cell with vacuum, 5 steps): 48 s on 4 vCPUs (AMD EPYC 9R45).", "r²SCAN relaxation in a fixed cell (48 atoms, 6 k-points, cell with vacuum, 5 steps): 32 s on 16 vCPUs (AMD EPYC).", "r²SCAN relaxation in a fixed cell (48 atoms, 6 k-points, cell with vacuum, 8 steps): 8 s on one H100 GPU.", "r²SCAN single point, 6 runs: from 17 s (16 atoms, 40 k-points) to 85 s (48 atoms, 8 k-points, cell with vacuum) on 4 vCPUs, summing to 4.9 min.", "r²SCAN single point (48 atoms, 18 k-points, cell with vacuum): 4 s on one H100 GPU.", "r²SCAN single point with band energies, 2 runs: 11 s (8 atoms, 4×4×4 k-mesh, bands at 1 k-point) and 2.9 min (48 atoms, 8 k-points, bands at 18 k-points, cell with vacuum) on 4 vCPUs.", "HSE06 single point with band energies (8 atoms, 5×5×5 k-mesh, bands at 4 k-points): 32 s on 16 vCPUs (AMD EPYC).", "r²SCAN single point with band energies (8 atoms, 5×5×5 k-mesh, bands at 1 k-point): 7 s on 4 vCPUs (AMD EPYC).", "r²SCAN single point with band energies, 2 runs (64 atoms, 18 k-points, bands at 22 k-points, cell with vacuum): 2.0 to 2.5 min each on 16 vCPUs (AMD EPYC).", "r²SCAN single point, 4 runs: from 9 s (8 atoms, 80 k-points) to 23 s (32 atoms, 6 k-points, cell with vacuum) on 4 vCPUs (AMD EPYC), summing to 57 s.", "r²SCAN single point, 18 runs: from 17 s (32 atoms, 16 k-points, cell with vacuum) to 4.5 min (80 atoms, 54 k-points, cell with vacuum) on 16 vCPUs (AMD EPYC), summing to 20 min.", "HSE06 single point, 4 runs (cell with vacuum): from 73 s (32 atoms, 6 k-points) to 3.4 min (48 atoms, 8 k-points) on 16 vCPUs (AMD EPYC), summing to 8.5 min.", "r²SCAN relaxation in a fixed cell, 6 runs (cell with vacuum): from 35 s (48 atoms, 6 k-points, 8 steps) to 4.0 min (80 atoms, 24 k-points, 8 steps) on 16 vCPUs (AMD EPYC), summing to 11 min.", "Together these used 15 vCPU-hours and 12 s of an H100.", "These runs were for 6 cuts of its faces together."]}}